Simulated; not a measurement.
{"formula": "K3Zr(SO4)F5·H2O", "space_group": "P2_1/c", "property": "surface energy and band edges", "of": {"face": "(0 2 1)", "termination": "K, with H at 0.29 Å beneath it as cut"}, "method": {"name": "r²SCAN on a slab, with HSE06 for the band edges that are marked so", "program": "dft", "known_error": "In our tests on ten faces, ionisation energies were on average 0.4 eV off in HSE06 and 0.8 in r²SCAN, and up to 1.1 and 1.7 too low (MgO), and seven faces' affinities 0.3 and 0.4 eV off on average, and up to 0.9 and 1.2; the surface energy is untested."}, "notes": ["The band edges are the crystal's own, and leave out the face's states in the gap.", "The cut isn't flat, but goes round some atoms.", "The slab is bare and stoichiometric. A learned potential (PET-OMat) chose its cut and starting positions, from which r²SCAN relaxed it, with its middle held. A reconstruction may have been missed.", "The remaining notes are on the crystal's structure and ground state.", "The gap in r²SCAN is typically 20 to 30% too narrow, by our tests."], "caution": "Some of these results are doubtful; see the notes after them.", "structure": {"cell": {"a": 6.693, "b": 16.688, "c": 10.967, "beta": 127.46}, "sites": [["K", "4e", 0.065, 0.1182, 0.4693], ["K", "4e", 0.2932, 0.1626, 0.1848], ["K", "4e", 0.4158, 0.6167, 0.5451], ["Zr", "4e", 0.2249, 0.6938, 0.8011], ["H", "4e", 0.4035, 0.5515, 0.065], ["H", "4e", 0.5187, 0.0091, 0.6965], ["S", "4e", 0.0254, 0.039, 0.8291], ["O", "4e", 0.0398, 0.0923, 0.7237], ["O", "4e", 0.0453, 0.0428, 0.2285], ["O", "4e", 0.1842, 0.5793, 0.677], ["O", "4e", 0.2599, 0.0421, 0.9853], ["O", "4e", 0.366, 0.5212, 0.1245], ["F", "4e", 0.0993, 0.2221, 0.9034], ["F", "4e", 0.1145, 0.7398, 0.9227], ["F", "4e", 0.302, 0.6884, 0.3028], ["F", "4e", 0.4868, 0.6379, 0.0038], ["F", "4e", 0.4888, 0.192, 0.7172]], "relaxed_in": "r²SCAN", "starting_structure": "a measured one from the Crystallography Open Database", "slab": {"atoms": 204, "thickness_A": 18.1, "surface_cell": {"a": 6.69, "b": 24.12, "gamma": 89.9}}}, "values": {"surface_energy_J_per_m2": 0.26, "ionisation_energy_eV": 6.91, "electron_affinity_eV": 0.93, "ionisation_energy_hse06_eV": 7.81, "electron_affinity_hse06_eV": 0.51, "gap_at_face_eV": 5.78, "filled_surface_states_above_valence_top_eV": 0.2, "tensile_surface_stress_averaged_over_directions_N_per_m": 0.2, "outer_atoms_move_out_from_slab_middle_A": {"K": -1.23}}, "ground_state": {"method": "r²SCAN", "program": "dft", "energy_above_hull_meV_per_atom": 2, "magnetic_order": "none"}, "notes_on_the_results": {"notes": ["Relaxing forms new H–O bonds of 0.98 Å in place of severed ones.", "It moves H atoms by up to 4.5 Å, so the values are of a face that has rearranged, and may no longer end as it was cut.", "The cut breaks 11.2 K–F (2.57 to 2.88 Å), 6.2 K–O (2.78 to 2.96 Å) and 1.2 H–O (0.97 Å) bonds per nm², besides 1.2 K–O (3.06 Å) contacts, for the two new faces together.", "Another cut of this face gives 0.24 J/m²."]}, "run_times": {"this_property": ["The learned potential PET-OMat, first guess at the structure, which DFT may not use (68 atoms): 20 s on 4 vCPUs (AMD EPYC).", "The learned potential PET-OMat, screening and relaxations of candidate slabs, 5 runs: from 9 s (at most 128 atoms) to 25 min (at most 200 atoms, 8 faces) on 16 vCPUs (AMD EPYC), summing to 41 min.", "r²SCAN relaxation in a fixed cell, 9 runs (cell with vacuum): from 81 s (68 atoms, 6 k-points, 15 steps) to 9.8 min (204 atoms, 3 k-points, 8 steps) on 16 vCPUs (Intel Xeon), summing to 35 min.", "r²SCAN single point, 16 runs: from 21 s (68 atoms, 18 k-points) to 3.1 min (204 atoms, 6 k-points, cell with vacuum) on 16 vCPUs (Intel Xeon), summing to 21 min.", "r²SCAN single point with band energies, 6 runs: from 13 s (68 atoms, 6 k-points, bands at 1 k-point) to 11 min (204 atoms, 3 k-points, bands at 11 k-points, cell with vacuum) on 16 vCPUs (Intel Xeon), summing to 24 min.", "HSE06 single point with band energies (68 atoms, 6 k-points, bands at 2 k-points): 77 s on 32 vCPUs (Intel Xeon).", "HSE06 single point, 4 runs (cell with vacuum): from 70 s (68 atoms, 4 k-points) to 5.1 min (136 atoms, 2 k-points) on 16 vCPUs (Intel Xeon), summing to 14 min.", "Together these used 37 vCPU-hours.", "These runs were for 5 cuts of its faces together."]}}